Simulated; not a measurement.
{"formula": "RbTlCu2I4", "space_group": "I222", "property": "refractive index and optical absorption", "method": {"name": "r²SCAN+rVV10 by independent particles, moved to HSE06's gap, without excitons, local fields, phonons or spin–orbit coupling", "program": "dft", "known_error": "In our tests on 54 crystals with direct gaps over 1.2 eV, it missed the refractive index measured below the gap by 3% on average, while Abbe numbers were about a quarter too high, and absorption near the edge was often only half the measured."}, "notes": ["If p, d or f levels of Tl and I form a band edge, spin–orbit coupling mixes them, which can brighten a weak or forbidden transition, though not one that parity forbids.", "The onsets share the error of HSE06's gap. In our tests on ten halides of Tl or Pb, HSE06 without spin–orbit coupling missed the measured gap by 0.3 eV on average, either way.", "In our tests on five halides of Tl or Pb, HSE06's gap with the coupling was 0.4 to 1.0 eV narrower than the measured one.", "Coordinates of k are in the reciprocal axes of the conventional cell.", "The remaining notes are on the crystal's structure and ground state.", "r²SCAN binds monovalent Cu in halides too weakly against divalent Cu and the metal, by 0.3 to 0.5 eV for each Cu atom in our tests against measurement. So it makes the real CuCl, CuBr and CuI unstable, and halides with less Cu too stable.", "r²SCAN+rVV10 puts Cu's and Ag's filled d levels too high, so such a compound's gap is typically 1 to 2 eV too narrow, and can close.", "With spin–orbit coupling a gap in r²SCAN+rVV10 is usually too narrow, so it needn't be nearer the real one than the gap without."], "caution": "Some of these results are doubtful; see the notes after them.", "values": {"refractive_index_at_long_wavelengths": 2.1, "electronic_permittivity": 4.43, "refractive_index_at_589_nm": 2.21, "refractive_index_at_589_nm_by_polarisation": {"along a": 2.24, "along b": 2.19, "along c": 2.19}, "birefringence_at_long_wavelengths": 0.063, "birefringence_at_589_nm": 0.051, "abbe_number": 14, "onset_of_direct_absorption_at_1_per_μm_eV": 3.75, "onset_above_band_gap_eV": 0.08, "onset_of_direct_absorption_at_10_per_μm_eV": 3.78, "direct_absorption_at_589_nm_per_μm": 0, "efficiency_of_an_ideal_solar_cell_0.5_μm_thick_by_direct_absorption_percent": 0.4}, "structure": {"cell": {"a": 8.316, "b": 8.515, "c": 8.254}, "sites": [["Rb", "2a", 0, 0, 0], ["Tl", "2c", 0, 0, 0.5], ["Cu", "4j", 0, 0.5, 0.1534], ["I", "8k", 0.2029, 0.3052, 0.7797]], "relaxed_in": "r²SCAN+rVV10", "starting_structure": "a calculated one from the Alexandria database"}, "ground_state": {"method": "r²SCAN+rVV10", "program": "dft", "energy_above_hull_meV_per_atom": 86, "magnetic_order": "none"}, "notes_on_the_results": {"notes": ["Every transition is moved up by 1.00 eV, which makes the least direct gap 3.75 eV, as in HSE06. The band gap in HSE06 is 3.68 eV, and without phonons nothing is absorbed between the two.", "The transition across r²SCAN+rVV10's least direct gap, at a point near k = (0, 0.42, 0), is weak: its Kane energy 2|p|²/m is 0.84 eV, as a mean over polarisations (0.21 along a, 0.00 along b and 2.3 along c). The first transition at that point whose mean Kane energy is 1 eV or more lies 2.40 eV higher. But absorption is strong just above that gap, so the transition across the least direct gap doesn't describe the edge.", "The polarisations' onsets lie close together: their spread, from where one reaches 1 per μm to where all do, is 0.03 eV.", "Up to 11 eV, the mean ε₂, smoothed by 0.1 eV, has peaks of 3.6 at 3.9 eV, 4.8 at 4.7 eV and 6.5 at 5.7 eV.", "Spin–orbit coupling, which is left out, narrows the least direct gap by 0.74 eV, and may move the onsets by as much. A solar cell's efficiency could be far from this one."]}, "run_times": {"this_property": ["HSE06 single point with band energies (8 atoms, 32 k-points, bands at 5 k-points): 48 s on 16 vCPUs (Intel Xeon).", "r²SCAN+rVV10 single point with independent-particle optics (8 atoms, 4×4×4 k-mesh, 114 bands, k·p interpolation between the k-points): 95 s on 4 vCPUs (Intel Xeon).", "r²SCAN+rVV10 single point with independent-particle optics (8 atoms, 4×4×4 k-mesh, 1 k-point for the optics, 21 empty bands): 1.7 min on 4 vCPUs (Intel Xeon).", "Together these used 26 vCPU-minutes."]}}